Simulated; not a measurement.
{"formula": "SrMnF6", "space_group": "R-3", "property": "electric field gradients and quadrupole couplings", "method": {"name": "r²SCAN+U (U = 1.7 eV on Mn)", "program": "dft", "known_error": "In our tests on 74 crystals, none a known magnet or with a U, 83 quadrupole couplings lay typically 10% from the measured ones, but small ones can be far off, and in four salts with nearly degenerate d orbitals Fe's Mössbauer splittings were mostly 1.6 to 3 times too large."}, "notes": ["The gradients are for atoms at rest. Vzz is the tensor's principal value of largest size. A coupling is the size of eQVzz/h, for the isotope's tabulated quadrupole moment Q (Stone, IAEA, INDC(NDS)-0833, 2021).", "The gradients are those of the magnetic state, whose order, uneven filling of the orbitals or slight distortion can give a site a gradient or an asymmetry that the structure's symmetry forbids. Where it makes a site's atoms differ, the largest is given. An NQR line leaves out the hyperfine field of that order, which would split it.", "The remaining notes are on the crystal's structure and ground state.", "In our tests on five chlorides and bromides, the gap in r²SCAN with a U was up to 1.5 eV too narrow. We have tested no fluoride, whose gap may be several eV too narrow.", "r²SCAN+U can choose the wrong magnetic order, or give one to a crystal that really has none."], "caution": "The crystal's structure or ground state is in some doubt; see the notes after the results.", "values": {"sites": {"Sr": {"Vzz_1e21_V_per_m2": 0.182, "asymmetry": 0.0, "isotope": "87Sr", "quadrupole_coupling_size_MHz": 1.35, "highest_NQR_line_MHz": 0.224}, "Mn": {"Vzz_1e21_V_per_m2": -0.24, "asymmetry": 0.0, "Vzz_axis": "along c", "isotope": "55Mn", "quadrupole_coupling_size_MHz": 1.95, "highest_NQR_line_MHz": 0.586}, "F": {"Vzz_1e21_V_per_m2": 13.6, "asymmetry": 0.1}}}, "structure": {"cell": {"a": 5.235, "c": 14.668}, "sites": [["Sr", "3a", 0, 0, 0], ["Mn", "3b", 0, 0, 0.5], ["F", "18f", -0.0306, 0.2644, 0.5718]], "relaxed_in": "r²SCAN+U (U = 1.7 eV on Mn)", "starting_structure": "a calculated one, made by putting other elements into a structure from the Materials Project or the Crystallography Open Database and relaxing it with the learned potential PET-OMat"}, "ground_state": {"method": "r²SCAN+U", "program": "dft", "energy_above_hull_meV_per_atom": 30, "magnetic_order": "ferromagnetic", "kind_of_order_is_decided_in_this_method": false}, "notes_on_the_results": {"notes": ["By Löwdin's projections, Mn's d orbitals hold 4.75 electrons, and dxy + dx²−y² − (dxz + dyz)/2 − dz² is 0.00, with z along the axis of Vzz. These counts move charge from anions to cations, so they compare only between sites with like neighbours, and to about 0.03 electron. A positive imbalance makes Vzz more positive, but uneven p orbitals, which aren't counted, often outweigh it.", "The remaining notes are on the crystal's structure and ground state.", "The crystal lies 30 meV per atom above another structure of this formula, one built by analogy with a form of SrCrF₆, in space group R-3m.", "The magnetic order is undecided, since the lowest states are too close to rank with confidence.", "The gap depends on the order: in r²SCAN+U and on the same k-points, another state, with opposed spins and no net moment, has a gap that is 0.10 eV wider."]}, "run_times": {"this_property": ["r²SCAN+U single point with electric field gradients (8 atoms, 400 k-points, spin-polarised): 26 s on 4 vCPUs (AMD EPYC).", "r²SCAN+U single point (8 atoms, 400 k-points, spin-polarised): 30 s on 4 vCPUs (AMD EPYC).", "Together these used 3.7 vCPU-minutes."]}}